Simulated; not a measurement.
{"material": "CoSn₂ on AlN(000-1)", "family": "contacts to nitride semiconductors", "design": {"semiconductor": "AlN", "face": "(000-1)", "contact": "CoSn2"}, "name": "CoSn₂ on AlN(000-1)", "semiconductor": "AlN", "semiconductor_face": "(000-1)", "contact": "CoSn2", "contact_structure": "relaxed from COD 1524261", "contact_space_group": "I4/mcm", "spin": "none, so any magnetic order is left out", "terminating_element": null, "segregated_element": null, "method": "Periodic cells of alternating semiconductor and contact, each with two interfaces and its own orientation of the contact, which takes the strain. The learned potential PET-MAD chose each cell's endings and arrangement. Our DFT code then relaxed all but the semiconductor's middle in r²SCAN (PAW, 480 eV). A barrier joins r²SCAN's Fermi level to the bulk's HSE06 band edges through the electrostatic potential in that middle, with spin–orbit coupling in the valence edge. It is the named face's, and the interface energy is the mean of that face's and the opposite one's. The interface energy is against the bulk semiconductor and the strained contact, whose strain energy is the learned potential's, at the chemical potentials given, which are in the middle of any range that is left free, and against the pure element for any added atoms. That with no reservoir has each cell at the potentials that favour it least, of those that the two crystals allow. A relaxation has settled once its forces are under 0.12 eV/Å and the next step promises under 0.03 eV, or once they are under 0.35 eV/Å and two steps have gained under 0.03 eV.", "check_against_measurements": {"summary": "This method failed its comparison with measurements on such contacts. Against published electron barriers of 13 contacts on GaN and AlN, it was 1.16 eV off (root mean square), though studies of n-type and p-type layers differ by more than that among themselves. Within one study, the difference between two contacts was 1.00 eV off, which is worse than the 0.42 eV of predicting none. AlGaN₂, BN, most compounds and interface energies are unchecked. That comparison came before the search was made to favour stoichiometric faces, and a rerun of most of its cases was still worse than predicting none. The calculated gaps of GaN and AlN are 3.15 and 5.61 eV, against a measured 3.43 (Liu et al., MRS Proceedings) and 6.02 (Physical Review B 82, 075208, 2010). So these values are this method's, and aren't known to be a real contact's.", "properties": {}}, "notes": ["on this polar face the barrier is rough, as the potential's slope in the semiconductor's middle is followed in a straight line to the face", "every interface is clean and at 0 K; the search lets the outer 3 to 4 Å of each crystal mix, which for a reactive metal can take up most or all of the contact, as that may be only 11 Å thick", "the search is short and can miss the lowest arrangement, and the barriers have no image lowering or band bending", "the k-mesh is shifted to leave out the zone's centre, so states at a band's very edge aren't sampled; a negative barrier means that the Fermi level lies in the band, and its size is rough", "VASP supplied the band edges' small steps from the k-mesh to the true extrema, and the spin–orbit shift", "in choosing the cells, any more or less N than a stoichiometric face has was priced at whichever end of the semiconductor's range of chemical potentials favours it least", "the search could add or remove outer atoms, so the element that meets the contact needn't be the one that usually ends this face"], "electron_barrier_eV": 3.63, "hole_barrier_eV": 1.97, "hse06_band_gap_eV": 5.61, "interface_energy_J_per_m2": 1.86, "interface_energy_with_no_reservoir_J_per_m2": 1.86, "values_are": "means over the cells", "cells_without_a_result": 0, "barrier_standard_error_eV": 0.63, "barrier_standard_error_is": "from these cells' scatter", "chemical_potentials_against_the_elements_eV": {"Al": -1.63, "N": -1.63, "Co": 0.03, "Sn": 0.03}, "cells": [{"contact_face": "(100)", "contact_strains_percent": [-0.9, -1.5], "area_angstrom2": 33.4, "formula": "Al36Co10N36Sn19", "electron_barrier_eV": 3.01, "hole_barrier_eV": 2.6, "interface_energy_J_per_m2": 1.98, "rough_electron_barrier_at_the_opposite_face_eV": 2.0, "k_mesh": [6, 4, 1], "largest_force_eV_per_angstrom": 0.02, "relaxation_settled": true, "thickest_mixed_layer_angstrom": 0.0, "contact_atoms": 29, "contact_atoms_over_3.6_angstrom_from_the_semiconductors": 21, "structure_from_the_learned_potential": {"lattice_angstrom": [[4.659, 2.69, 0.0], [-3.106, 5.38, 0.0], [-0.439, -1.742, 38.347]], "species": ["Sn", "Sn", "Co", "Co", "Sn", "Sn", "Sn", "Sn", "Co", "Al", "Al", "Al", "Al", "N", "N", "N", "N", "Al", "Al", "Al", "Al", "N", "N", "N", "N", "Al", "Al", "Al", "Al", "N", "N", "N", "N", "Al", "Al", "Al", "Al", "N", "N", "N", "N", "Al", "Al", "Al", "Al", "N", "N", "N", "N", "Al", "Al", "Al", "Al", "N", "N", "N", "N", "Al", "Al", "Al", "Al", "N", "N", "N", "N", "Al", "Al", "Al", "Al", "N", "N", "N", "N", "Al", "Al", "Al", "Al", "N", "N", "N", "N", "Sn", "Sn", "Co", "Sn", "Co", "Co", "Sn", "Sn", "Sn", "Sn", "Co", "Co", "Sn", "Sn", "Sn", "Sn", "Co", "Co", "Sn", "Sn"], "cartesian_positions_angstrom": [[0.602, 5.039, -15.905], [-0.693, 1.951, -15.887], [-1.599, 6.19, -14.924], [0.746, 7.53, -14.845], [-1.743, 3.732, -13.755], [1.707, 3.246, -13.731], [0.037, 5.98, -12.849], [-0.064, 0.995, -12.732], [-0.008, 3.532, -11.867], [1.58, 2.668, -10.264], [3.084, 5.364, -10.254], [0.011, 0.011, -10.198], [-0.003, 5.415, -10.154], [0.003, 3.589, -9.707], [3.091, 3.584, -9.666], [1.568, 6.283, -9.662], [1.556, 0.91, -9.622], [0.003, 3.579, -7.739], [3.099, 3.585, -7.738], [1.562, 6.279, -7.728], [1.55, 0.903, -7.711], [0.005, 5.372, -7.191], [-1.546, 2.69, -7.187], [4.654, 2.69, -7.179], [1.548, 2.696, -7.174], [3.109, 5.379, -5.259], [0.002, 5.376, -5.26], [-0.002, -0.001, -5.257], [1.553, 2.693, -5.253], [1.554, 6.274, -4.697], [1.554, 0.895, -4.699], [3.106, 3.587, -4.693], [-0.001, 3.586, -4.692], [1.553, 6.276, -2.781], [1.553, 0.897, -2.781], [3.106, 3.586, -2.781], [0.0, 3.586, -2.781], [3.106, 5.38, -2.193], [0.0, 5.38, -2.193], [0.0, 0.0, -2.193], [1.553, 2.69, -2.193], [3.106, 5.38, -0.294], [0.0, 5.38, -0.294], [0.0, 0.0, -0.294], [1.553, 2.69, -0.294], [1.553, 6.276, 0.294], [1.553, 0.897, 0.294], [3.106, 3.586, 0.294], [0.0, 3.586, 0.294], [1.553, 6.276, 2.193], [1.553, 0.897, 2.193], [3.106, 3.586, 2.193], [0.0, 3.586, 2.193], [3.106, 5.38, 2.781], [0.0, 5.38, 2.781], [0.0, 0.0, 2.781], [1.553, 2.69, 2.781], [3.106, 5.379, 4.681], [0.002, 5.38, 4.676], [0.0, 0.0, 4.679], [1.554, 2.69, 4.675], [1.551, 6.276, 5.279], [1.555, 0.897, 5.272], [3.104, 3.584, 5.281], [0.003, 3.586, 5.275], [-1.549, 6.277, 7.162], [0.006, 3.588, 7.167], [1.548, 6.278, 7.173], [3.102, 3.584, 7.176], [-1.549, 2.695, 7.758], [0.006, 0.006, 7.766], [-0.004, 5.376, 7.782], [1.55, 2.682, 7.791], [-1.547, 2.715, 9.632], [-3.061, 5.397, 9.649], [-0.023, 5.381, 9.683], [1.534, 2.644, 9.694], [3.1, 3.601, 10.18], [1.555, 6.277, 10.202], [0.001, 3.576, 10.289], [-1.546, 6.26, 10.348], [3.133, 3.585, 12.267], [1.402, 6.541, 12.355], [-1.456, 6.104, 12.414], [-0.128, 3.812, 12.489], [1.74, 3.072, 14.207], [-0.407, 1.833, 14.214], [-1.355, 5.953, 14.941], [1.998, 5.523, 15.059], [0.156, 3.339, 16.186], [3.549, 2.832, 16.058], [0.29, 5.79, 17.129], [-2.035, 4.451, 17.112], [1.204, 1.526, 18.209], [2.501, 4.648, 18.197], [0.943, 7.351, 19.258], [-0.355, 4.22, 19.281], [-0.485, 1.75, 20.29], [1.851, 3.096, 20.35], [1.968, 5.561, 21.371], [-1.385, 6.019, 21.381]]}, "structure_relaxed_in_r2scan": {"lattice_angstrom": [[4.659, 2.69, 0.0], [-3.106, 5.38, 0.0], [-0.434, -1.724, 38.41]], "species": ["Sn", "Sn", "Co", "Co", "Sn", "Sn", "Sn", "Sn", "Co", "Al", "Al", "Al", "Al", "N", "N", "N", "N", "Al", "Al", "Al", "Al", "N", "N", "N", "N", "Al", "Al", "Al", "Al", "N", "N", "N", "N", "Al", "Al", "Al", "Al", "N", "N", "N", "N", "Al", "Al", "Al", "Al", "N", "N", "N", "N", "Al", "Al", "Al", "Al", "N", "N", "N", "N", "Al", "Al", "Al", "Al", "N", "N", "N", "N", "Al", "Al", "Al", "Al", "N", "N", "N", "N", "Al", "Al", "Al", "Al", "N", "N", "N", "N", "Sn", "Sn", "Co", "Sn", "Co", "Co", "Sn", "Sn", "Sn", "Sn", "Co", "Co", "Sn", "Sn", "Sn", "Sn", "Co", "Co", "Sn", "Sn"], "cartesian_positions_angstrom": [[0.584, 5.068, -15.96], [-0.702, 1.969, -15.904], [-1.604, 6.196, -14.955], [0.739, 7.557, -14.865], [-1.734, 3.74, -13.78], [1.714, 3.219, -13.701], [0.064, 5.965, -12.894], [-0.073, 0.989, -12.749], [-0.02, 3.528, -11.86], [1.578, 2.672, -10.305], [3.078, 5.368, -10.292], [0.011, 0.011, -10.243], [-0.007, 5.406, -10.21], [-0.0, 3.583, -9.7], [3.092, 3.587, -9.66], [1.559, 6.281, -9.657], [1.558, 0.908, -9.626], [0.002, 3.58, -7.776], [3.098, 3.588, -7.761], [1.56, 6.277, -7.753], [1.552, 0.903, -7.739], [0.005, 5.372, -7.18], [-1.545, 2.692, -7.175], [4.654, 2.691, -7.171], [1.548, 2.697, -7.166], [3.109, 5.38, -5.269], [0.002, 5.376, -5.271], [-0.002, -0.0, -5.267], [1.551, 2.693, -5.265], [1.553, 6.275, -4.687], [1.554, 0.896, -4.688], [3.105, 3.588, -4.684], [-0.001, 3.586, -4.681], [1.553, 6.276, -2.781], [1.553, 0.897, -2.781], [3.106, 3.586, -2.781], [0.0, 3.586, -2.781], [3.106, 5.38, -2.193], [0.0, 5.38, -2.193], [0.0, 0.0, -2.193], [1.553, 2.69, -2.193], [3.106, 5.38, -0.294], [0.0, 5.38, -0.294], [0.0, 0.0, -0.294], [1.553, 2.69, -0.294], [1.553, 6.276, 0.294], [1.553, 0.897, 0.294], [3.106, 3.586, 0.294], [0.0, 3.586, 0.294], [1.553, 6.276, 2.193], [1.553, 0.897, 2.193], [3.106, 3.586, 2.193], [0.0, 3.586, 2.193], [3.106, 5.38, 2.781], [0.0, 5.38, 2.781], [0.0, 0.0, 2.781], [1.553, 2.69, 2.781], [3.107, 5.377, 4.688], [0.002, 5.377, 4.683], [0.0, -0.003, 4.686], [1.555, 2.687, 4.683], [1.552, 6.273, 5.269], [1.555, 0.893, 5.264], [3.105, 3.582, 5.272], [0.003, 3.584, 5.266], [-1.546, 6.27, 7.166], [0.008, 3.583, 7.171], [1.55, 6.272, 7.176], [3.105, 3.578, 7.178], [-1.547, 2.689, 7.74], [0.009, -0.001, 7.75], [-0.001, 5.372, 7.762], [1.553, 2.677, 7.766], [-1.544, 2.706, 9.632], [-3.063, 5.386, 9.652], [-0.017, 5.374, 9.685], [1.537, 2.646, 9.684], [3.104, 3.592, 10.154], [1.558, 6.269, 10.182], [0.005, 3.57, 10.247], [-1.545, 6.259, 10.3], [3.152, 3.55, 12.259], [1.41, 6.518, 12.368], [-1.437, 6.065, 12.352], [-0.128, 3.794, 12.482], [1.725, 3.099, 14.178], [-0.439, 1.855, 14.209], [-1.387, 5.995, 14.924], [1.974, 5.552, 15.069], [0.137, 3.376, 16.164], [3.526, 2.852, 16.057], [0.263, 5.816, 17.147], [-2.052, 4.481, 17.116], [1.2, 1.546, 18.23], [2.471, 4.684, 18.194], [0.925, 7.377, 19.282], [-0.36, 4.243, 19.286], [-0.51, 1.783, 20.282], [1.844, 3.132, 20.393], [1.961, 5.601, 21.392], [-1.408, 6.065, 21.419]]}}, {"contact_face": "(110)", "contact_strains_percent": [4.4, -0.9], "area_angstrom2": 25.1, "formula": "Al27Co6N27Sn13", "electron_barrier_eV": 4.26, "hole_barrier_eV": 1.35, "interface_energy_J_per_m2": 1.73, "rough_electron_barrier_at_the_opposite_face_eV": 1.52, "k_mesh": [6, 6, 1], "largest_force_eV_per_angstrom": 0.047, "relaxation_settled": true, "thickest_mixed_layer_angstrom": 0.0, "contact_atoms": 19, "contact_atoms_over_3.6_angstrom_from_the_semiconductors": 14, "structure_from_the_learned_potential": {"lattice_angstrom": [[4.659, 2.69, 0.0], [-4.659, 2.69, 0.0], [-0.021, -1.806, 37.748]], "species": ["Sn", "Sn", "Sn", "Al", "Al", "Al", "N", "N", "N", "Al", "Al", "Al", "N", "N", "N", "Al", "Al", "Al", "N", "N", "N", "Al", "Al", "Al", "N", "N", "N", "Al", "Al", "Al", "N", "N", "N", "Al", "Al", "Al", "N", "N", "N", "Al", "Al", "Al", "N", "N", "N", "Al", "Al", "Al", "N", "N", "N", "Al", "Al", "Al", "N", "N", "N", "Sn", "Sn", "Co", "Co", "Sn", "Sn", "Sn", "Sn", "Co", "Co", "Sn", "Sn", "Sn", "Sn", "Co", "Co"], "cartesian_positions_angstrom": [[-4.635, 2.707, -13.816], [-1.519, 2.707, -12.884], [1.583, 2.714, -12.882], [0.006, 0.0, -10.272], [-1.546, 2.682, -10.176], [1.552, 2.697, -10.175], [1.54, 0.887, -9.674], [3.128, 3.571, -9.66], [-0.001, 3.61, -9.659], [1.545, 0.892, -7.729], [0.0, 3.596, -7.723], [3.116, 3.581, -7.723], [-1.553, 2.69, -7.192], [1.554, 2.688, -7.192], [0.002, -0.0, -7.17], [-1.553, 2.69, -5.258], [0.001, -0.0, -5.249], [1.554, 2.689, -5.258], [1.554, 0.896, -4.697], [-1.554, 0.897, -4.699], [0.001, 3.584, -4.699], [1.553, 0.897, -2.781], [-1.553, 0.897, -2.781], [0.0, 3.586, -2.781], [-1.553, 2.69, -2.193], [0.0, 0.0, -2.193], [1.553, 2.69, -2.193], [-1.553, 2.69, -0.294], [0.0, 0.0, -0.294], [1.553, 2.69, -0.294], [1.553, 0.897, 0.294], [-1.553, 0.897, 0.294], [0.0, 3.586, 0.294], [1.553, 0.897, 2.193], [-1.553, 0.897, 2.193], [0.0, 3.586, 2.193], [-1.553, 2.69, 2.781], [0.0, 0.0, 2.781], [1.553, 2.69, 2.781], [-1.55, 2.691, 4.685], [0.001, -0.003, 4.684], [1.552, 2.691, 4.684], [1.553, 0.896, 5.265], [-1.552, 0.896, 5.265], [0.001, 3.586, 5.282], [3.107, 3.585, 7.164], [1.552, 0.898, 7.164], [0.002, 3.587, 7.197], [-1.566, 2.682, 7.751], [1.567, 2.682, 7.758], [0.001, 0.015, 7.758], [-1.506, 2.715, 9.648], [1.507, 2.713, 9.664], [-0.001, 5.325, 9.665], [-0.002, 3.584, 10.198], [1.552, 0.9, 10.238], [3.11, 3.58, 10.238], [-1.61, 1.036, 12.348], [-3.011, 3.468, 12.35], [0.015, 0.905, 14.216], [2.346, 2.254, 14.218], [0.015, 3.597, 14.36], [-1.559, 0.946, 16.257], [1.59, 0.869, 16.254], [0.015, 3.594, 17.612], [0.017, 0.906, 18.465], [2.346, 2.252, 18.466], [-2.316, 2.251, 19.14], [0.774, 2.282, 20.645], [3.914, 2.221, 20.646], [-2.319, 2.246, 22.103], [2.348, 2.242, 22.791], [0.012, 0.912, 22.792]]}, "structure_relaxed_in_r2scan": {"lattice_angstrom": [[4.659, 2.69, 0.0], [-4.659, 2.69, 0.0], [-0.043, -1.824, 37.748]], "species": ["Sn", "Sn", "Sn", "Al", "Al", "Al", "N", "N", "N", "Al", "Al", "Al", "N", "N", "N", "Al", "Al", "Al", "N", "N", "N", "Al", "Al", "Al", "N", "N", "N", "Al", "Al", "Al", "N", "N", "N", "Al", "Al", "Al", "N", "N", "N", "Al", "Al", "Al", "N", "N", "N", "Al", "Al", "Al", "N", "N", "N", "Al", "Al", "Al", "N", "N", "N", "Sn", "Sn", "Co", "Co", "Sn", "Sn", "Sn", "Sn", "Co", "Co", "Sn", "Sn", "Sn", "Sn", "Co", "Co"], "cartesian_positions_angstrom": [[-4.617, 2.72, -13.805], [-1.512, 2.72, -12.884], [1.601, 2.723, -12.883], [0.002, -0.0, -10.312], [-1.545, 2.678, -10.214], [1.549, 2.702, -10.214], [1.542, 0.89, -9.677], [3.123, 3.57, -9.652], [-0.005, 3.606, -9.653], [1.543, 0.891, -7.754], [-0.003, 3.597, -7.742], [3.115, 3.578, -7.742], [-1.556, 2.688, -7.182], [1.55, 2.687, -7.182], [0.002, 0.0, -7.157], [-1.554, 2.689, -5.265], [0.001, 0.0, -5.254], [1.552, 2.688, -5.265], [1.554, 0.897, -4.69], [-1.555, 0.897, -4.692], [-0.001, 3.584, -4.692], [1.553, 0.897, -2.781], [-1.553, 0.897, -2.781], [0.0, 3.586, -2.781], [-1.553, 2.69, -2.193], [0.0, 0.0, -2.193], [1.553, 2.69, -2.193], [-1.553, 2.69, -0.294], [0.0, 0.0, -0.294], [1.553, 2.69, -0.294], [1.553, 0.897, 0.294], [-1.553, 0.897, 0.294], [0.0, 3.586, 0.294], [1.553, 0.897, 2.193], [-1.553, 0.897, 2.193], [0.0, 3.586, 2.193], [-1.553, 2.69, 2.781], [0.0, 0.0, 2.781], [1.553, 2.69, 2.781], [-1.55, 2.692, 4.692], [0.001, -0.003, 4.691], [1.551, 2.692, 4.691], [1.553, 0.897, 5.255], [-1.552, 0.896, 5.255], [0.0, 3.586, 5.275], [3.107, 3.586, 7.162], [1.553, 0.898, 7.162], [0.002, 3.587, 7.202], [-1.567, 2.682, 7.741], [1.568, 2.682, 7.745], [0.001, 0.017, 7.744], [-1.513, 2.714, 9.649], [1.513, 2.713, 9.66], [-0.0, 5.333, 9.658], [-0.001, 3.586, 10.168], [1.549, 0.904, 10.226], [3.112, 3.58, 10.226], [-1.604, 1.036, 12.35], [-3.02, 3.466, 12.351], [0.015, 0.901, 14.224], [2.342, 2.253, 14.221], [0.014, 3.594, 14.391], [-1.551, 0.936, 16.25], [1.582, 0.876, 16.249], [0.014, 3.593, 17.609], [0.016, 0.903, 18.475], [2.343, 2.252, 18.467], [-2.316, 2.25, 19.121], [0.779, 2.283, 20.654], [3.913, 2.218, 20.654], [-2.322, 2.245, 22.104], [2.357, 2.229, 22.801], [0.005, 0.926, 22.802]]}}], "run_times": ["structure search with the learned potential PET-MAD, 2 runs (73 to 101 atoms): 341 to 405 s each on 16 vCPUs (Intel Xeon).", "r²SCAN relaxation in our DFT code, 2 runs (73 to 101 atoms): 161 to 162 s each on 16 vCPUs (Intel Xeon).", "r²SCAN single point in our DFT code (101 atoms): 468 s on 16 vCPUs (Intel Xeon).", "r²SCAN single point in our DFT code (73 atoms): 77 s on 16 vCPUs (Intel Xeon)."]}